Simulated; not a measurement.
{"formula": "SrScSi4N7", "space_group": "P6_3mc", "property": "vacancy", "of": {"defect": "Si vacancy", "site": ["Si", "2a", 0, 0, 0.4463], "charge": 0}, "method": {"name": "r²SCAN supercell, relaxed in a fixed cell", "program": "dft", "known_error": "In 25 pure metals the vacancy's energy was 0.3 eV from the measured one on average and up to 1.1 eV off, and five vacancies other than O's in compounds with a gap were 0.2 to 1.1 eV too low; no alloy or metallic compound was checked, and of magnetic compounds only two oxides, whose O vacancies were 0.3 and 0.9 eV too high."}, "notes": ["It is in a supercell of 78 atoms that repeats every 10.2 Å.", "In the compound the chemical potential of Si is at most its element's, and wherever it is lower, the vacancy costs less by as much.", "Only the neutral defect was calculated, though in a crystal with a gap a charged one may cost less.", "An element's sites are numbered in the order in which the structure lists them.", "The remaining notes are on the crystal's structure and ground state.", "The gap in r²SCAN is typically 20 to 30% too narrow, by our tests."], "caution": "Some of these results are doubtful; see the notes after them.", "structure": {"cell": {"a": 5.898, "c": 9.603}, "sites": [["Sr", "2b", "1/3", "2/3", 0], ["Sc", "2b", "1/3", "2/3", 0.3727], ["Si", "2a", 0, 0, 0.4463], ["Si", "6c", 0.1737, 0.8263, 0.6826], ["N", "2a", 0, 0, 0.2546], ["N", "6c", 0.1572, 0.8428, 0.5051], ["N", "6c", 0.4921, 0.5079, 0.7393]], "relaxed_in": "r²SCAN", "starting_structure": "a calculated one from the Materials Cloud three-dimensional crystals database, as copied in the data set Massive Atomic Diversity"}, "values": {"formation_energy_with_its_atom_put_in_its_element_eV": 8.21, "element_as": "Si (space group Fd-3m)", "change_of_net_moment_muB": 0.0}, "ground_state": {"method": "r²SCAN", "program": "dft", "energy_above_hull_meV_per_atom": 0, "magnetic_order": "none"}, "notes_on_the_results": {"notes": ["Of the sites that DFT relaxed, the cheapest is Si1. With no atom moved, it would take 12.63 eV in a run without spin, and perhaps far less with spin.", "Relaxing moves the nearest atoms: 4 N by between 0.81 Å inwards and 0.22 Å outwards. The distances that shorten by 0.4 Å or more, to under 3.6 Å, are 2 N–N from 2.78 to 1.51 Å, 4 N–Si from 3.39 to 2.67 Å and 2 N–N from 4.07 to 3.35 Å.", "The crystal's gap in r²SCAN is 3.56 eV, and the vacancy leaves 2.0 electrons in it, about 0.4 eV above the valence band. Its empty levels lie down to about 0.2 eV under the conduction band.", "A learned potential (PET-OMat) gave DFT its first guesses. It also pushed the atoms around this vacancy to look for other minima, and the lowest that it reached in that way led DFT to the form that counts. Such a search can miss a still lower one. 14 further starting structures for DFT had a new bond or two between the vacancy's anions, or one anion moved into the empty site. Those gave no clearly lower form. Also relaxed: Si1 from a starting structure with bonded anions, 0.06 eV higher (its largest move is N's 0.82 Å and its shortest new contact is N–N at 1.27 Å); Si2 from a starting structure with an anion in the empty site, 0.27 eV higher (its largest move is N's 2.81 Å, its shortest new contact is N–N at 1.32 Å and its highest filled level lies about 0.7 eV above the valence band); Si2 from a starting structure with an anion in the empty site, 0.48 eV higher (its largest move is N's 1.86 Å and its shortest new contact is N–N at 1.38 Å); Si2 from a pushed guess, 0.78 eV higher; Si2 from a starting structure with bonded anions, 1.03 eV higher; Si2 from the undistorted crystal, 1.77 eV higher; Si1 from the undistorted crystal, 2.28 eV higher; Si1 from a starting structure with an anion in the empty site, 3.59 eV higher; Si2 from a starting structure with an anion in the empty site, 3.88 eV higher."]}, "run_times": {"this_property": ["The learned potential PET-OMat, relaxations of a supercell with a vacancy (77 atoms, 2 defect positions): 77 s on 16 vCPUs (AMD EPYC).", "r²SCAN relaxation in a fixed cell, 27 runs (2×2×2 k-mesh): from 19 s (78 atoms, 6 steps) to 93 s (77 atoms, spin-polarised, 10 steps) on 16 vCPUs, summing to 22 min.", "r²SCAN single point, 46 runs (77 atoms): from 15 s to 97 s (both of those: 2×2×2 k-mesh, spin-polarised) on 16 vCPUs (AMD EPYC), summing to 23 min.", "r²SCAN single point, 3 runs: from 11 s (26 atoms, 24 k-points) to 31 s (77 atoms, 2×2×2 k-mesh) on 4 vCPUs (AMD EPYC), summing to 59 s.", "Together these used 13 vCPU-hours.", "Its runs, timed or not, include those on the perfect crystal, but not any shared ones behind its element's energy."]}}